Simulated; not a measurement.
{"formula": "La2MgNiO6", "space_group": "R-3", "property": "point defect", "of": {"defect": "Ca on La's site"}, "method": {"name": "r²SCAN supercell at one k-point, searched from several starting structures in PBEsol, relaxed in VASP, given its energies by single points in our DFT code, corrected for its size, and set against HSE06's band edges", "program": "VASP 6.6.1 for the supercells' structures, with our DFT code for their energies, our DFT code for the band edges and the permittivity, and pydefect 0.10.1 for the correction", "known_error": "Twenty-four acceptors' levels were 0.26 eV from measured ones on average, and mostly too deep, and localised holes were up to 0.8 eV too deep; formation energies were 0.5 eV off for Schottky and Frenkel pairs, nearly all in halides, and a like calculation of neutral oxygen vacancies was 0.8 eV off. All those tests but the oxygen vacancies' had VASP's energies for the supercells, and not our DFT code's. The cells weren't relaxed again in our DFT code, which would usually change the energies only slightly. A capture's relaxation and emission peak are more sensitive to that."}, "notes": ["Charges from +1 to −1 were calculated, in a supercell of 80 atoms whose images lie 10.8 Å apart. There, at one mean-value k-point, away from Γ, VASP relaxed ten defect structures with PBEsol, and then, with r²SCAN, the best at each charge that the defect held. A relaxation stops, often at its first step in the second functional, once it is predicted to gain under 4 meV more in the first or 8 meV in the second, and that gain is counted. One that runs out of steps may have up to 50 meV left. The size correction (after Kumagai and Oba) uses a static permittivity of 22 to 27 by axis.", "The remaining notes are on the crystal's structure and ground state.", "The gap in r²SCAN is typically 20 to 30% too narrow, by our tests."], "caution": "Some of these results are doubtful; see the notes after them.", "values": {"host_band_gap_eV": 2.67, "stable_charges": [1, 0, -1], "transition_levels": [{"charges": "+1/0", "above_valence_band_eV": null, "below_conduction_band_eV": null}, {"charges": "0/-1", "above_valence_band_eV": null, "below_conduction_band_eV": null}], "formation_energy_with_fermi_level_at_valence_band_top_eV": {"+1": null, "0": 2.01, "-1": 2.42}, "formation_energy_with_fermi_level_in_mid_gap_eV": 1.08, "growth_for_these_energies": {"favours_the_defect": "most", "chemical_potentials_from_elements_at_0_K_eV": {"Ca": -5.34, "La": -7.67}, "in_equilibrium_with": ["O₂ gas at 1000 K and 1 bar", "solid MgO from the Materials Project", "solid LaNiO₃ from the Materials Project", "solid CaO from the Materials Project"]}, "unpaired_electrons": {"+1": null, "0": 1, "-1": 0}, "capture_of_a_carrier": {"charge_before": 0, "captures": "electron", "zero_phonon_line_eV": 2.27, "relaxation_energy_eV": 0.58, "mean_phonon_energy_meV": 51, "huang_rhys_factor": 11.3, "classical_barrier_to_nonradiative_capture_eV": 1.24, "emission_peak_if_radiative_eV": 1.69, "emission_width_at_300_K_eV": 0.46}}, "structure": {"cell": {"a": 5.474, "c": 13.174}, "sites": [["La", "6c", 0, 0, 0.2508], ["Mg", "3a", 0, 0, 0], ["Ni", "3b", 0, 0, 0.5], ["O", "18f", 0.0152, 0.4572, 0.2475]], "relaxed_in": "r²SCAN", "starting_structure": "a calculated one from the Materials Project"}, "ground_state": {"method": "r²SCAN", "program": "our DFT code", "energy_above_hull_meV_per_atom": 0, "magnetic_order": "none"}, "notes_on_the_results": {"notes": ["Aligned by the mean electrostatic potential, HSE06's valence-band top lies 0.65 eV below r²SCAN's, and its conduction-band bottom 0.47 eV above r²SCAN's, whose gap is 1.55 eV with the supercell's settings. Unless it is said below, a deep level stays put while those edges move, so its depth changes by that edge's shift.", "The formation energies and levels are from single points in our DFT code with r²SCAN, at the same k-point, on the structures that VASP relaxed: the perfect cell's and the defect's at charges of +1 and −1, and also as the trapped hole distorts it. The elements' energies are our DFT code's too, as the chemical potentials are. The structures, the spins, the orbitals that decide which states count and the relaxation that follows a capture are VASP's. So are r²SCAN's own gap and band edges above, and the energy by which the perfect crystal traps a carrier, which therefore compares only roughly with the energies here. Any other structure's energy is VASP's, plus the two codes' difference at the nearest of those charges.", "At the level (0/−1) the hole is localised on a pair of O that were 2.64 Å apart. Its energy is taken from the orbital that it empties, in the distorted cell with that orbital filled, since r²SCAN would spread it out, and moves with the valence-band top from r²SCAN to HSE06.", "At a charge of −1, it has 9 O at 2.40 to 2.88 Å, where La had 9 O at 2.46 to 2.74 Å. At a charge of +1, it has 9 O at 2.27 to 2.86 Å, where La had 9 O at 2.46 to 2.74 Å (of which 1 O is now 3.21 Å away), and lies 0.4 Å off the site, and one O atom has moved 1.2 Å off its site, and two O have formed a bond of 1.51 Å. At a charge of 0 the defect has the localised hole. It is shared by two O, which close from 2.64 to 2.45 Å and hold 36% and 25% of its orbital.", "At a charge of 0 the defect can capture an electron from the conduction-band bottom, which frees 2.27 eV. The atoms then move, by 2.0 amu^½ Å in mass-weighted distance, and give 0.58 eV to phonons, so the emission peaks at 1.69 eV. Of that relaxation, 0.21 eV is the correction for the cell's size, mostly for the ions' polarisation beyond it. The motion and its forces are only those within the cell. By the forces that set off that motion, the phonons' mean energy is 51 meV, and so the Huang–Rhys factor is 11. That makes the band 0.40 eV wide at half its height in the cold, and 0.46 eV at 300 K. The two states' parabolas cross 1.2 eV up, which is the classical barrier to capture without light. Any error in HSE06's gap passes into these energies. Stiff modes rule the phonons' mean energy, so the Huang–Rhys factor is a lower bound. The electron is taken from its band's edge, though by this method it first traps itself in this crystal, by 0.24 eV, which would lower the zero-phonon line by as much. In our tests in GaN, this method's emission peaks were 0.15 to 0.9 eV too low.", "Whether the perfect crystal traps a hole as deeply isn't known.", "O₂ is taken as no richer than at 1000 K and 1 bar, and all else is at 0 K. With the Fermi level less than 0.26 eV below the conduction-band bottom its energy is below zero, so it would form until it had pushed the Fermi level back.", "The charge 0 is stable by only 0.02 eV, which is within this method's error, so it may not be stable at all. This Ca has no valence electron left to give once the defect's charge is −1, so at +1 the further holes are on the host's atoms. Only the nearest neighbours are listed, so longer bonds may be left out. The host's Ni may turn high-spin beside a defect, which wasn't sought, so lower states may have been missed. In such a compound of Ni, HSE06's gap may be too wide as well as too narrow, and the levels' depths err with it. The edges' error also passes into the formation energies of charged states, and of those with a shallow or localised carrier.", "With two or more holes, this defect may have a lower structure than the search found, since two O atoms can then bond, and not every pair was tried. So the values that this is likeliest to change aren't given, and the others are for the structures that were found."]}, "run_times": {"this_property": ["Our DFT code, r²SCAN single point (10 atoms, 98 k-points): 15 s on 4 vCPUs (Intel Xeon).", "Our DFT code, HSE06 single point with band energies (10 atoms, 98 k-points, bands at 1 k-point): 42 s on 16 vCPUs (Intel Xeon).", "Our DFT code, r²SCAN single point with band energies (10 atoms, 162 k-points, bands at 4 k-points): 8 s on 4 vCPUs (Intel Xeon).", "Our DFT code, r²SCAN DFPT Γ-point phonons, permittivity and Born charges with their ground state (10 atoms, 5×5×5 k-mesh, further k-points of its own for the field's response): 14 s on 16 vCPUs (AMD EPYC).", "pydefect, finite-size charge corrections, 19 runs: 2 to 4 s each on 4 vCPUs, summing to 52 s.", "Our DFT code, r²SCAN single point, 4 runs (80 atoms, 1 k-point): from 55 s to 62 s (both of those: charged cell) on 4 vCPUs (Intel Xeon), summing to 3.9 min.", "Our DFT code, r²SCAN single point with band energies (10 atoms, 162 k-points, bands at 18 k-points): 6 s on 4 vCPUs (Intel Xeon).", "Its runs, timed or not, include those on the perfect crystal, and any on an element, but not those behind its hull of competing phases."]}}